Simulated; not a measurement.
{"formula": "Ba2Pd6SnAs", "space_group": "R-3m", "property": "orbital make-up of the electronic states", "method": {"name": "r²SCAN, with Löwdin's projections of the states", "program": "our DFT code", "known_error": "In our tests on 61 crystals, our DFT code and VASP agreed within 0.05 eV on a centre and 1 point on a share nine times in ten, but another choice of orbitals often changes a share by 10 to 60% of itself, and typically moves a centre by 0.1 eV, or by 0.3 for an early metal's d and 0.7 for a metal's p."}, "notes": ["Our DFT code projects the states on free atoms' orbitals, made orthogonal by Löwdin's method, and our own script averages over energy, so counts and shares are approximate.", "A shell's centre is the mean energy of the middle 80% of its filled states, over all its element's atoms, and its marks are the means around their 10% and 90% points. Its count includes its share of the bonds, so a formally empty shell has one too.", "Energies are from the Fermi level, and states are counted down to −12 eV, or −17 for Ba 5p, Sn 5s, Sn 5p, As 4s and As 4p. A shell may have gaps between its marks, so its centre is a mean and needn't be a level. Weight in a distant band can pull a mark far out, and the centre too.", "Densities of states are of both spins, and are converged to about 5%, except beside narrow peaks and in dips. Those at the Fermi level are averaged over about 0.1 eV, so beside a steep edge they take in its tail.", "The rest of the states lies in shells that aren't named, such as most elements' outer s, or in no orbital, as between the atoms. Most metals' empty p shells aren't projected on, so their neighbours' counts and shares take in part of that weight.", "The empty d shell of Ba is projected on for the shares, and not for the counts.", "The d shell of Ba is wide enough to take in part of the neighbours' states, so its weight at the Fermi level can be too high.", "These states are calculated without spin–orbit coupling, which would split Ba 5p and Sn 5p."], "structure": {"cell": {"a": 6.74, "c": 17.533}, "sites": [["Ba", "6c", 0, 0, 0.2831], ["Pd", "18h", 0.1377, 0.8623, 0.1181], ["Sn", "3a", 0, 0, 0], ["As", "3b", 0, 0, 0.5]], "relaxed_in": "r²SCAN", "starting_structure": "a calculated one from the Alexandria database"}, "values": {"filled_shells": {"Ba 5p": {"electrons_per_atom": 6.0, "centre_eV": -13.95, "lower_mark_eV": -14.1, "upper_mark_eV": -13.8}, "Pd 4d": {"electrons_per_atom": 9.4, "centre_eV": -2.89, "lower_mark_eV": -4.4, "upper_mark_eV": -1.6}, "Sn 5s": {"electrons_per_atom": 1.4, "centre_eV": -8.36, "lower_mark_eV": -8.7, "upper_mark_eV": -4.3}, "Sn 5p": {"electrons_per_atom": 3.0, "centre_eV": -3.05, "lower_mark_eV": -5.2, "upper_mark_eV": -0.7}, "As 4s": {"electrons_per_atom": 1.5, "centre_eV": -12.24, "lower_mark_eV": -12.4, "upper_mark_eV": -8.0}, "As 4p": {"electrons_per_atom": 3.8, "centre_eV": -4.06, "lower_mark_eV": -6.1, "upper_mark_eV": -0.8}}, "states_at_the_fermi_level_per_eV_per_atom": 0.43, "mean_states_per_eV_per_atom_in_ranges_from_the_fermi_level": {"−1.5 to 0 eV": 0.39, "−0.3 to 0 eV": 0.27, "0 to 0.3 eV": 0.48, "0 to 1.5 eV": 0.43}, "shares_at_the_fermi_level_percent": {"Pd 4d": 36, "Sn 5p": 21, "Ba 5d": 16, "As 4p": 6, "As 4s": 2, "Sn 5s": 1, "the rest": 19}, "states_at_the_fermi_level_per_eV_per_atom_of_its_element": {"Ba 5d": 0.34, "Pd 4d": 0.25, "Sn 5s": 0.039, "Sn 5p": 0.9, "As 4s": 0.091, "As 4p": 0.25}}, "ground_state": {"method": "r²SCAN", "program": "our DFT code", "energy_above_hull_meV_per_atom": 33, "magnetic_order": "none"}, "notes_on_the_results": {"notes": ["Within 1.5 eV of the Fermi level the density of states, per eV and atom and averaged over about 0.1 eV, is highest (0.91) at the lower end of that range. Within 1.5 eV of the Fermi level it is lowest (0.11) at −0.35 eV."]}, "run_times": {"this_property": ["Our DFT code, r²SCAN single point with density of states, 2 runs (10 atoms, 7×7×7 k-mesh, 12×12×12 k-mesh for the density of states): 29 s each on 16 vCPUs (AMD EPYC).", "Of these, the runs added for the analysis of the shells (methods run: r²SCAN) used 7.7 vCPU-minutes.", "Of these, the runs added for the analysis of the Fermi level (methods run: r²SCAN) used 7.7 vCPU-minutes.", "A calculation may also rest on runs that weren't added for it."]}}